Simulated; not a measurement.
{"formula": "Ag3AuS2", "space_group": "R32", "property": "surface energy and band edges", "of": {"face": "(0 2 -2 1)", "termination": "S, with Ag at 0.16 Å beneath it as cut"}, "method": {"name": "r²SCAN on a slab, with HSE06 for the band edges that are marked so", "program": "dft", "known_error": "In our tests on ten faces, ionisation energies were on average 0.4 eV off in HSE06 and 0.8 in r²SCAN, and up to 1.1 and 1.7 too low (MgO), and seven faces' affinities 0.3 and 0.4 eV off on average, and up to 0.9 and 1.2; the surface energy is untested."}, "notes": ["The slab is bare and stoichiometric. A learned potential (PET-OMat) chose its cut and starting positions, from which r²SCAN relaxed it, with its middle held. A reconstruction may have been missed.", "The values leave out spin–orbit coupling.", "The remaining notes are on the crystal's structure and ground state.", "r²SCAN puts Cu's and Ag's filled d levels too high, so such a compound's gap is typically 0.6 to 1.1 eV too narrow, and can close."], "caution": "Some of these results are doubtful; see the notes after them.", "structure": {"cell": {"a": 7.601, "c": 8.554}, "sites": [["Ag", "9d", 0.6073, 0, 0], ["Au", "3a", 0, 0, 0], ["S", "6c", 0, 0, 0.2686]], "relaxed_in": "r²SCAN", "starting_structure": "a calculated one from the Alexandria database", "slab": {"atoms": 42, "thickness_A": 21.5, "surface_cell": {"a": 7.2, "b": 7.2, "gamma": 116.2}}}, "values": {"surface_energy_J_per_m2": 0.26, "ionisation_energy_eV": 5.76, "electron_affinity_eV": 4.36, "ionisation_energy_hse06_eV": 6.22, "electron_affinity_hse06_eV": 4.13, "gap_at_face_eV": 1.4, "tensile_surface_stress_averaged_over_directions_N_per_m": 0.3, "outer_atoms_move_out_from_slab_middle_A": {"S": 0.3}}, "ground_state": {"method": "r²SCAN", "program": "dft", "energy_above_hull_meV_per_atom": 21, "magnetic_order": "none"}, "notes_on_the_results": {"notes": ["Relaxing moves Ag atoms by up to 2.2 Å, so the values are of a face that has rearranged, and may no longer end as it was cut.", "The cut breaks 4.3 Ag–S (2.41 Å) bonds per nm², besides 4.3 Ag–Au (2.98 Å) and 2.2 Ag–Ag (2.96 Å) contacts, for the two new faces together.", "The remaining notes are on the crystal's structure and ground state.", "Another structure of this formula, one from the Materials Project in space group I4_132, lies 15 meV per atom below the crystal."]}, "run_times": {"this_property": ["The learned potential PET-OMat, first guess at the structure, which DFT may not use (6 atoms): 11 s on 4 vCPUs (AMD EPYC).", "The learned potential PET-OMat, screening and relaxations of candidate slabs, 3 runs (at most 128 atoms): from 70 s (1 face) to 9.5 min (12 faces) on 16 vCPUs (AMD EPYC), summing to 13 min.", "r²SCAN relaxation in a fixed cell, 5 runs (cell with vacuum): from 19 s (18 atoms, 16 k-points, 6 steps) to 58 s (42 atoms, 9 k-points, 8 steps) on 16 vCPUs (AMD EPYC), summing to 3.1 min.", "r²SCAN single point, 8 runs: from 9 s (6 atoms, 72 k-points) to 48 s (30 atoms, 9 k-points, cell with vacuum) on 4 vCPUs (AMD EPYC), summing to 3.0 min.", "r²SCAN single point, 5 runs: from 24 s (42 atoms, 9 k-points, cell with vacuum) to 4.0 min (72 atoms, 42 k-points, cell with vacuum) on 16 vCPUs (AMD EPYC), summing to 7.4 min.", "r²SCAN single point with band energies, 2 runs (cell with vacuum): 29 s (24 atoms, 16 k-points, bands at 24 k-points) and 46 s (42 atoms, 9 k-points, bands at 13 k-points) on 16 vCPUs (AMD EPYC).", "r²SCAN single point with band energies, 2 runs (6 atoms, bands at 1 k-point): 6 s (54 k-points) and 7 s (5×5×5 k-mesh) on 4 vCPUs (AMD EPYC).", "HSE06 single point with band energies (6 atoms, 5×5×5 k-mesh, bands at 4 k-points): 31 s on 16 vCPUs (AMD EPYC).", "HSE06 single point, 2 runs (cell with vacuum): 33 s (18 atoms, 9 k-points) and 44 s (30 atoms, 4 k-points) on 16 vCPUs (AMD EPYC).", "Together these used 7.2 vCPU-hours.", "These runs were for 3 cuts of its faces together."]}}